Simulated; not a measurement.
{"material": "amorphous Si₅₅Y₄₀B₅ oxide", "nominal_atomic_percent": {"B": 1.8, "O": 63.96, "Si": 19.82, "Y": 14.41}, "how_its_cells_were_made": "The learned potential PET-MAD-S 1.6 cooled 6 melts of about 98 atoms (starting temperature 3800 to 4500 K) at 110 to 120 K/ps, with its pressure corrected to DFT's, to 45% of their starting temperature, and then to 300 K in a few ps. VASP, in r²SCAN+rVV10 without spin, then relaxed each glass's atoms and volume at 0 K. Springs kept the hot anions from pairing. So fast a quench leaves more disorder than a real glass has, and the composition may really crystallise or unmix.", "cell": "Number 1 of 6. One cell's values scatter about the glass's.", "atoms_in_the_cell": {"B": 2, "O": 64, "Si": 20, "Y": 14}, "structure": {"method": "A learned potential's quench, last relaxed in r²SCAN+rVV10 by our DFT code.", "cubic_cell_side_angstrom": 11.077, "positions_angstrom": {"B": [[3.38, 4.44, 10.79], [0.62, 8.86, 6.26]], "O": [[0.33, 8.38, 9.58], [1.05, 2.01, 1.53], [1.62, 6.04, 8.81], [3.41, 8.4, 3.87], [3.88, 0.81, 7.44], [7.81, 7.99, 7.28], [3.75, 10.8, 4.4], [9.97, 3.66, 7.93], [6.54, 8.52, 1.02], [7.34, 6.15, 1.05], [2.84, 0.3, 10.03], [4.76, 6.29, 3.03], [6.14, 0.94, 5.94], [7.33, 5.98, 4.8], [2.16, 6.7, 2.56], [0.92, 4.9, 6.77], [8.21, 1.55, 9.49], [9.52, 4.79, 10.32], [1.11, 9.62, 5.26], [8.47, 0.77, 4.9], [5.4, 6.76, 7.43], [5.52, 1.57, 10.05], [3.15, 3.18, 0.27], [1.44, 3.16, 8.61], [3.27, 4.62, 7.06], [0.03, 8.76, 2.79], [1.29, 4.57, 1.32], [5.92, 9.37, 8.07], [9.07, 4.85, 3.08], [8.72, 10.73, 7.69], [7.08, 10.88, 0.02], [10.01, 5.98, 5.36], [9.63, 2.21, 2.19], [1.38, 7.03, 0.17], [10.64, 1.22, 8.37], [9.77, 10.48, 10.06], [3.42, 4.45, 9.44], [3.11, 3.2, 2.9], [1.76, 9.77, 0.86], [0.23, 0.62, 3.62], [10.06, 6.26, 8.02], [3.75, 9.0, 6.41], [6.64, 7.41, 9.7], [10.93, 9.48, 7.17], [0.53, 3.28, 3.76], [3.49, 5.57, 0.46], [7.74, 5.05, 8.32], [4.02, 2.39, 5.25], [3.24, 0.49, 1.76], [5.85, 8.99, 4.71], [0.63, 2.17, 6.29], [6.66, 2.06, 3.61], [9.32, 9.45, 4.9], [2.95, 5.98, 4.94], [4.48, 9.88, 0.13], [5.28, 2.94, 7.54], [8.87, 7.41, 3.4], [0.86, 7.46, 6.42], [8.91, 7.94, 10.81], [5.91, 10.81, 2.28], [2.91, 8.12, 9.03], [8.92, 9.81, 2.23], [7.64, 3.22, 5.85], [7.36, 2.31, 0.78]], "Si": [[9.31, 0.49, 8.96], [8.85, 5.92, 4.22], [2.06, 5.97, 1.16], [7.0, 1.39, 10.57], [0.02, 2.07, 2.86], [2.12, 4.61, 8.19], [4.27, 9.37, 4.92], [2.14, 3.19, 1.63], [10.95, 6.13, 6.64], [7.42, 7.42, 0.06], [7.31, 1.89, 5.1], [5.94, 10.05, 0.87], [4.81, 1.78, 6.53], [9.61, 8.9, 3.41], [3.37, 6.77, 3.61], [1.59, 7.44, 9.67], [9.27, 4.89, 8.74], [6.42, 7.81, 8.13], [0.11, 2.62, 7.74], [3.01, 10.71, 0.42]], "Y": [[8.02, 0.76, 2.39], [8.65, 4.17, 1.13], [1.8, 10.11, 3.19], [10.59, 0.2, 5.77], [6.43, 4.74, 6.74], [6.56, 7.3, 3.08], [7.4, 9.92, 6.11], [3.74, 2.2, 9.22], [2.17, 3.73, 5.06], [10.66, 9.14, 0.54], [3.92, 9.99, 8.51], [4.55, 1.43, 3.25], [3.24, 6.9, 6.96], [9.48, 8.6, 8.63]]}}, "density": {"method": "The volume that VASP's r²SCAN+rVV10 gave after the learned potential's quench.", "known_error": "It was 4% from the measured density (root mean square) in 45 oxide glasses and dense films.", "g_per_cm3": 3.48}, "thermal_conductivity": {"method": "Calculated by the harmonic theory of Allen and Feldman, in r²SCAN+rVV10 without spin, by our plane-wave PAW DFT code. That relaxed the cell's atoms again at its volume, to 0.003 eV/Å, and found its force constants by perturbation theory, at 500 eV and Γ. They were interpolated to 4×4×4 wavevectors, with the long-ranged forces of the Born charges. A mode's diffusivity sums its couplings to the others by the heat flux, and we gave that sum's delta function a Gaussian's standard deviation of 1.3 meV, which is four spacings of the lower half of the modes. The modes have Bose–Einstein statistics, and the structure is frozen at every temperature. Anharmonicity, the long free paths of sound waves, any electrons' heat and a film's interfaces are left out.", "known_error": "It usually reads low, and it failed its check on films. For about 55 bulk oxide glasses at room temperature, it gave a median 0.8 of the measured value, and 0.65 to 1.1 for eight in ten. About a quarter of those were measured as diffusivities, which we multiplied by our own heat capacities. For 19 oxide and nitride films the median was 0.8 too, but that range was 0.5 to 1.6, and it predicted the changes between one laboratory's films no better than assuming none. In–Zn and In–Ga–Zn oxides read 0.45 to 0.75, and no oxide of Hf or Zr could be checked. Other temperatures are nearly unchecked, and the cold values can be much lower still, as Si₃N₄'s was at 100 K.", "at_300_k_w_per_m_k": 0.695, "along_x_y_and_z_at_300_k_w_per_m_k": [0.627, 0.696, 0.762], "by_temperature_w_per_m_k": {"100 K": 0.395, "150 K": 0.518, "200 K": 0.598, "250 K": 0.654, "300 K": 0.695, "400 K": 0.751, "500 K": 0.786, "600 K": 0.808}}, "dielectric_response": {"method": "Perturbation theory in r²SCAN+rVV10 by our DFT code, on a shifted 2×2×2 mesh, with the ions' part from the harmonic modes at Γ. One soft mode can dominate that part in a cell.", "known_error": "These weren't themselves checked against measurements. In 356 oxide cells both constants were a median 2% above those of a method in VASP, whose static constant erred by about 25% against measured oxides. That one was 1.6 to 1.8 times too high for five of nine films with much La or Zr, and only 0.4 to 0.6 of the four highest measured constants, those of Nb₂O₅, SrTa₂O₆, LaLuO₃ and a bismuth borate.", "electronic_dielectric_constant": 2.83, "static_dielectric_constant": 8.3, "mean_born_charges_e": {"B": 2.14, "O": -1.88, "Si": 3.25, "Y": 3.64}}, "run_times": ["r²SCAN+rVV10 relaxation, perturbation theory with a field and Allen–Feldman sums in our DFT code (100 atoms): 502 s on 16 vCPUs (AMD EPYC)."]}